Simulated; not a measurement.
{"formula": "RbTlCuCl5", "space_group": "C2/c", "property": "spin–orbit splittings at the band edges", "method": {"name": "r²SCAN with spin–orbit coupling", "program": "dft", "known_error": "In our tests on 11 semiconductors with no atom heavier than tellurium, r²SCAN's split-off energies were typically 5% under the measured ones (in Carrier and Wei, arXiv:cond-mat/0403409), while its gaps are usually too narrow, and its spin splittings have had only one test against measurement (Sakano et al., arXiv:1205.3005)."}, "notes": ["The bands, and so the gap, were made self-consistent with spin–orbit coupling, with no atom moved.", "The crystal has an inversion, which with time reversal keeps every level twofold, so no band's spins are split.", "Coordinates of k are in the reciprocal axes of the conventional cell.", "The remaining notes are on the crystal's structure and ground state.", "r²SCAN binds monovalent Cu in halides too weakly against divalent Cu and the metal, by 0.3 to 0.5 eV for each Cu atom in our tests against measurement. So it makes the real CuCl, CuBr and CuI unstable, and halides with less Cu too stable.", "r²SCAN+rVV10 puts Cu's and Ag's filled d levels too high, so such a compound's gap is typically 1 to 2 eV too narrow, and can close."], "values": {"r²SCAN_gap_without_the_coupling_eV": 0.24, "r²SCAN_gap_with_the_coupling_eV": 0.23, "valence_top_at": "near k = (0.17, 0, 0.08)", "conduction_bottom_at": "Γ", "valence_spin_splitting_meV": 0, "valence_spin_splitting_coefficient_α_eV_Å": 0, "conduction_spin_splitting_meV": 0, "conduction_spin_splitting_coefficient_α_eV_Å": 0}, "structure": {"cell": {"a": 8.606, "b": 11.616, "c": 9.769, "beta": 112.43}, "sites": [["Rb", "4e", 0, 0.3534, 0.25], ["Tl", "4a", 0, 0, 0], ["Cu", "4e", 0, 0.6939, 0.25], ["Cl", "4e", 0, 0.079, 0.25], ["Cl", "8f", 0.1075, 0.2103, 0.6049], ["Cl", "8f", 0.188, 0.4214, 0.931]], "relaxed_in": "r²SCAN+rVV10", "starting_structure": "a calculated one from the Alexandria database"}, "ground_state": {"method": "r²SCAN+rVV10", "program": "dft", "energy_above_hull_meV_per_atom": 67, "magnetic_order": "none"}, "notes_on_the_results": {"notes": ["Without the coupling, neither edge is a threefold level that lies clear of the other bands, so no split-off energy is given."]}, "run_times": {"this_property": ["r²SCAN single point (16 atoms, 24 k-points): 13 s on 4 vCPUs (Intel Xeon).", "r²SCAN single point (16 atoms, 100 k-points): 14 s on 16 vCPUs (Intel Xeon).", "r²SCAN single point with band energies, 2 runs (16 atoms, 48 k-points): 14 s (bands at 15 k-points) and 29 s (bands at 117 k-points) on 16 vCPUs (Intel Xeon).", "r²SCAN single point with band energies (16 atoms, 48 k-points, bands at 10 k-points): 22 s on 4 vCPUs (Intel Xeon).", "r²SCAN+SOC single point with band energies (16 atoms, 45 k-points, with a search for the band edges over many further k-points): 39 s on 16 vCPUs (Intel Xeon).", "Together these used 28 vCPU-minutes."]}}